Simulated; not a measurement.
{"formula": "MgAu2In", "space_group": "P2/m", "property": "Bader charges", "method": {"name": "r²SCAN, with Bader's analysis of the density", "program": "our DFT code", "known_error": "In our tests on over 100 crystals, our DFT code's and VASP's mean charges of an element differed by 0.01 e in the median, and by about 0.3 e at most, in perchlorates, where our DFT code's match a calculation with all the electrons."}, "notes": ["A Bader charge is not an oxidation state: in a salt it's usually smaller, and in an alloy it also counts how the atoms share the space.", "Our own script averages the atoms' charges, and gives any maximum of the density on a bond between two like atoms of a non-metal or metalloid to those atoms.", "Electrons between the atoms, as in an electride, count as an atom's unless the density has a maximum there.", "The values leave out spin–orbit coupling."], "caution": "The crystal's structure or ground state is in some doubt; see the notes after the results.", "structure": {"cell": {"a": 3.414, "b": 3.415, "c": 6.465, "beta": 90.46}, "sites": [["Mg", "1a", 0, 0, 0], ["Au", "2n", 0.4946, 0.5, 0.7718], ["In", "1c", 0, 0, 0.5]], "relaxed_in": "r²SCAN", "starting_structure": "a calculated one from the Alexandria database"}, "values": {"mean_charges_e": {"Mg": 1.64, "Au": -1.11, "In": 0.57}, "mean_basin_volumes_Å3": {"Mg": 5.6, "Au": 25.7, "In": 18.4}}, "ground_state": {"method": "r²SCAN", "program": "our DFT code", "energy_above_hull_meV_per_atom": 51, "magnetic_order": "none"}, "notes_on_the_results": {"notes": ["The remaining notes are on the crystal's structure and ground state.", "The crystal's structure is within 0.1 Å of space group P4/mmm.", "Another structure of this formula, one built by analogy with a form of MgAu₂Ga, in space group P6_3/mmc, lies 21 meV per atom below the crystal."]}, "run_times": {"this_property": ["Our DFT code, r²SCAN single point with Bader charges (4 atoms, 2,744 k-points): 14 s on 16 vCPUs (AMD EPYC)."]}}